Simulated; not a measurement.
{"formula": "ScMg2Cu", "space_group": "I4/mmm", "property": "optical response and colour of a metal", "method": {"name": "r²SCAN", "program": "dft", "known_error": "In our tests on 21 metals, its reflectance near 633 nm missed the measured one by 4 percentage points in the median, but by 19 to 28 in copper, TiN and AuAl₂, and in an earlier test by 38 in VN."}, "notes": ["The spectrum is that of independent particles, without local fields or spin–orbit coupling. The free electrons' damping isn't calculated, but taken as 0.1 eV. The transitions between bands are smeared by 0.1 eV, and their lifetimes, which would smooth peaks and dips, are left out.", "A reflectance is a flat surface's at normal incidence, and the colour is that of its mirror reflection in daylight. They and ε are means over polarisations. The film is free-standing and has that mean ε, and the sunlight is AM1.5G. The sphere is far smaller than the wavelength, and a value for a range is a mean over photon energy. The dip is the lowest clear local minimum from 390 to 750 nm, and its place is only rough.", "r²SCAN puts the filled d bands of Cu too high, so any transitions from them begin too low, in a true metal by some tenths of an eV.", "The lowest plasmon is taken as the first energy at which ε₁ rises through zero with an ε₂ under 2, or under 5 if that zero is sharp. The strongest peak of energy loss can lie far higher. Over 8 eV ε₁ often grazes zero, so the plasmon can be many eV wide, and another zero could have counted. Its energy hasn't been tested against measurement."], "values": {"unscreened_plasma_energy_of_free_electrons_eV": 4.74, "least_unscreened_plasma_energy_over_polarisations_eV": 4.64, "polarisation_of_plasmon_and_onset": "none, as they are those of the mean ε", "lowest_plasmon_eV": 12.12, "interband_onset_eV": null, "reflectance_percent": {"450 nm": 49, "550 nm": 55, "633 nm": 62, "650 nm": 62}, "permittivity_at_633_nm": {"ε1": -8.1, "ε2": 13}, "dip_in_reflectance": {"wavelength_nm": 410, "reflectance_percent": 43}, "interband_ε2": {"0.5 eV": 75, "0.75 eV": 38, "1 eV": 28, "1.25 eV": 19, "1.5 eV": 17, "2 eV": 12, "3 eV": 8.3, "5 eV": 6.4}, "plasmonic_quality_−ε1/ε2_at_633_nm": 0.63, "colour_CIELAB": {"L*": 80, "a*": 1, "b*": 7, "C*": 7}, "sunlight_absorbed_by_an_opaque_piece_percent": 34, "daylight_through_a_10_nm_film_percent": 35, "width_of_hyperbolic_range_eV": 0.0, "absorption_of_a_small_sphere_in_water_um2_per_um3": {"400 to 700 nm": 26, "700 to 1350 nm": 5.7}, "mean_interband_ε2_from_800_to_2500_nm": 31}, "structure": {"cell": {"a": 4.473, "c": 15.62}, "sites": [["Sc", "4e", 0, 0, 0.1515], ["Mg", "4c", 0, 0.5, 0], ["Mg", "4e", 0, 0, 0.3532], ["Cu", "4d", 0, 0.5, 0.25]], "relaxed_in": "r²SCAN", "starting_structure": "a calculated one from the Alexandria database"}, "ground_state": {"method": "r²SCAN", "program": "dft", "energy_above_hull_meV_per_atom": 17, "magnetic_order": "none"}, "notes_on_the_results": {"notes": ["The free electrons' plasma energy is 4.74 eV (4.8 across c and 4.6 along c). With the transitions between bands, the lowest plasmon lies at 12.12 eV, where the mean ε₁ rises through zero and ε₂, with the free electrons' part, is 0.30.", "The mean ε₂ of the transitions between bands is already over 1 at 0.3 eV, the lowest energy that is looked at, so no onset is given. A clear window, in which it stays under 1 just above the plasmon, is looked for only where the plasmon lies under 5 eV.", "At 633 nm, depending on the polarisation, it reflects 63% across c and 60% along c, a contrast of 3 points.", "The absorption of a small sphere of it in water has no strong, clear peak between 0.5 and 5 eV, but rises to 82 μm² per μm³ by 5 eV. The sphere's plasmon needs ε₁ near −3.5 and a small ε₂."]}, "run_times": {"this_property": ["r²SCAN single point with independent-particle optics (8 atoms, 400 k-points, 200-point k-mesh for the optics, 108 bands, k·p interpolation between the k-points): 50 s on 4 vCPUs (AMD EPYC)."]}}